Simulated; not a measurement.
{"material": "amorphous Zr₆₄Ti₈Nb₆Te₂₂ oxide", "nominal_atomic_percent": {"Nb": 1.98, "O": 67.0, "Te": 7.26, "Ti": 2.64, "Zr": 21.12}, "how_its_cells_were_made": "The learned potential PET-MAD-S 1.6 cooled 6 melts of about 100 atoms (starting temperature 3400 to 3900 K) at 74 to 87 K/ps, with its pressure corrected to DFT's, to 45% of their starting temperature, and then to 300 K in a few ps. VASP, in r²SCAN+rVV10 without spin, then relaxed each glass's atoms and volume at 0 K. Springs kept the hot anions from pairing. So fast a quench leaves more disorder than a real glass has, and the composition may really crystallise or unmix.", "cell": "Number 5 of 6. One cell's values scatter about the glass's.", "atoms_in_the_cell": {"Nb": 2, "O": 65, "Te": 7, "Ti": 2, "Zr": 21}, "structure": {"method": "A learned potential's quench, last relaxed in r²SCAN+rVV10 by our DFT code.", "cubic_cell_side_angstrom": 10.757, "positions_angstrom": {"Nb": [[8.84, 6.53, 5.05], [4.86, 1.02, 3.01]], "O": [[0.97, 8.59, 6.48], [1.91, 5.29, 8.72], [1.01, 9.3, 3.9], [8.14, 8.6, 0.42], [9.41, 9.46, 5.43], [4.67, 5.16, 5.43], [9.18, 9.45, 8.66], [5.58, 9.01, 6.67], [9.9, 6.56, 9.27], [9.42, 6.54, 1.12], [7.49, 10.74, 6.96], [10.12, 1.0, 7.02], [9.29, 7.16, 6.89], [1.32, 6.78, 0.9], [4.67, 10.07, 3.67], [0.43, 1.57, 1.03], [10.41, 0.86, 3.92], [6.54, 4.84, 7.91], [10.4, 4.83, 7.47], [5.7, 2.41, 10.14], [8.08, 5.01, 5.88], [4.42, 0.47, 7.72], [10.15, 3.39, 5.31], [8.57, 7.87, 3.5], [7.22, 7.6, 5.61], [8.57, 1.13, 0.27], [4.7, 3.12, 7.3], [5.15, 10.69, 1.15], [9.11, 10.22, 2.4], [10.66, 6.48, 4.7], [6.66, 1.24, 2.93], [1.85, 1.5, 7.88], [2.74, 6.13, 3.66], [10.7, 2.52, 9.27], [3.08, 8.7, 1.88], [5.7, 4.23, 2.87], [5.59, 7.98, 0.66], [0.72, 4.29, 0.69], [3.58, 8.25, 5.41], [8.04, 5.55, 3.25], [5.47, 7.27, 3.33], [6.51, 5.71, 0.41], [9.72, 3.42, 2.56], [7.22, 7.29, 8.7], [4.4, 4.9, 9.71], [0.42, 9.38, 0.69], [1.84, 3.5, 3.34], [8.7, 4.13, 9.83], [3.48, 7.2, 10.14], [2.6, 2.22, 10.25], [7.51, 3.42, 1.33], [1.33, 1.71, 5.42], [3.47, 4.53, 1.42], [4.66, 6.73, 7.61], [6.82, 9.18, 2.43], [2.79, 10.57, 5.92], [4.28, 2.3, 1.65], [6.49, 10.42, 9.67], [1.06, 8.17, 9.19], [2.12, 6.28, 6.44], [2.33, 0.8, 2.53], [3.03, 10.36, 10.0], [7.96, 2.68, 7.42], [4.22, 2.25, 4.48], [2.31, 3.65, 6.52]], "Te": [[8.13, 9.74, 3.95], [6.48, 3.58, 6.53], [1.2, 1.08, 9.6], [7.66, 3.66, 3.2], [3.76, 9.41, 7.12], [0.12, 5.68, 1.94], [8.55, 0.9, 8.15]], "Ti": [[0.27, 2.6, 4.06], [4.82, 8.76, 2.27]], "Zr": [[3.56, 5.05, 7.47], [7.74, 8.7, 7.33], [4.82, 0.69, 9.84], [7.34, 7.18, 1.78], [3.31, 1.81, 6.34], [5.48, 3.9, 0.64], [5.25, 7.16, 5.42], [2.3, 8.7, 0.03], [1.76, 7.49, 4.77], [0.59, 6.84, 7.68], [2.53, 5.44, 10.57], [7.29, 10.45, 0.82], [9.87, 8.28, 10.2], [9.45, 2.88, 0.4], [3.76, 4.45, 3.65], [0.53, 10.56, 2.36], [0.42, 3.01, 7.07], [5.49, 6.75, 9.68], [2.23, 2.54, 1.53], [8.59, 5.32, 8.29], [0.49, 10.42, 5.63]]}}, "density": {"method": "The volume that VASP's r²SCAN+rVV10 gave after the learned potential's quench.", "known_error": "It was 4% from the measured density (root mean square) in 45 oxide glasses and dense films.", "g_per_cm3": 5.51}, "thermal_conductivity": {"method": "Calculated by the harmonic theory of Allen and Feldman, in r²SCAN+rVV10 without spin, by our plane-wave PAW DFT code. That relaxed the cell's atoms again at its volume, to 0.003 eV/Å, and found its force constants by perturbation theory, at 500 eV and Γ. They were interpolated to 4×4×4 wavevectors, with the long-ranged forces of the Born charges. A mode's diffusivity sums its couplings to the others by the heat flux, and we gave that sum's delta function a Gaussian's standard deviation of 1.1 meV, which is four spacings of the lower half of the modes. The modes have Bose–Einstein statistics, and the structure is frozen at every temperature. Anharmonicity, the long free paths of sound waves, any electrons' heat and a film's interfaces are left out.", "known_error": "It usually reads low, and it failed its check on films. For about 55 bulk oxide glasses at room temperature, it gave a median 0.8 of the measured value, and 0.65 to 1.1 for eight in ten. About a quarter of those were measured as diffusivities, which we multiplied by our own heat capacities. For 19 oxide and nitride films the median was 0.8 too, but that range was 0.5 to 1.6, and it predicted the changes between one laboratory's films no better than assuming none. In–Zn and In–Ga–Zn oxides read 0.45 to 0.75, and no oxide of Hf or Zr could be checked. Other temperatures are nearly unchecked, and the cold values can be much lower still, as Si₃N₄'s was at 100 K.", "at_300_k_w_per_m_k": 0.942, "along_x_y_and_z_at_300_k_w_per_m_k": [0.981, 0.964, 0.882], "by_temperature_w_per_m_k": {"100 K": 0.455, "150 K": 0.641, "200 K": 0.777, "250 K": 0.873, "300 K": 0.942, "400 K": 1.03, "500 K": 1.08, "600 K": 1.11}}, "dielectric_response": {"method": "Perturbation theory in r²SCAN+rVV10 by our DFT code, on a shifted 2×2×2 mesh, with the ions' part from the harmonic modes at Γ. One soft mode can dominate that part in a cell.", "known_error": "These weren't themselves checked against measurements. In 356 oxide cells both constants were a median 2% above those of a method in VASP, whose static constant erred by about 25% against measured oxides. That one was 1.6 to 1.8 times too high for five of nine films with much La or Zr, and only 0.4 to 0.6 of the four highest measured constants, those of Nb₂O₅, SrTa₂O₆, LaLuO₃ and a bismuth borate.", "electronic_dielectric_constant": 4.89, "static_dielectric_constant": 25.8, "mean_born_charges_e": {"Nb": 5.88, "O": -2.53, "Te": 4.49, "Ti": 4.83, "Zr": 5.32}}, "run_times": ["r²SCAN+rVV10 relaxation, perturbation theory with a field and Allen–Feldman sums in our DFT code (97 atoms): 533 s on 16 vCPUs (AMD EPYC)."]}